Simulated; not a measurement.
{"formula": "Ca2CuP", "space_group": "Amm2", "property": "electric field gradients and quadrupole couplings", "method": {"name": "r²SCAN", "program": "dft", "known_error": "In our tests on 74 crystals, 83 quadrupole couplings of various elements lay typically 10% from the measured ones, and within 25% four times in five, though small ones can be far off."}, "notes": ["The gradients are for atoms at rest. Vzz is the tensor's principal value of largest size. A coupling is the size of eQVzz/h, for the isotope's tabulated quadrupole moment Q (Stone, IAEA, INDC(NDS)-0833, 2021). A site's number counts its element's sites in the structure's order."], "caution": "Some of these results are doubtful; see the notes after them.", "values": {"sites": {"Ca1": {"Vzz_1e21_V_per_m2": 0.79, "asymmetry": 0.85, "isotope": "43Ca", "quadrupole_coupling_size_MHz": 0.78, "highest_NQR_line_MHz": 0.154}, "Ca2": {"Vzz_1e21_V_per_m2": 0.69, "asymmetry": 0.72, "isotope": "43Ca", "quadrupole_coupling_size_MHz": 0.684, "highest_NQR_line_MHz": 0.138}, "Cu": {"Vzz_1e21_V_per_m2": 8.8, "asymmetry": 0.06, "Vzz_axis": "along b", "isotope": "63Cu", "quadrupole_coupling_size_MHz": 46.8, "highest_NQR_line_MHz": 23.4}, "P": {"Vzz_1e21_V_per_m2": -2.72, "asymmetry": 0.2}}}, "structure": {"cell": {"a": 4.065, "b": 4.074, "c": 10.774}, "sites": [["Ca", "2a", 0, 0, 0], ["Ca", "2b", 0.5, 0, 0.281], ["Cu", "2a", 0, 0, 0.6976], ["P", "2b", 0.5, 0, 0.5718]], "relaxed_in": "r²SCAN", "starting_structure": "a calculated one from the Alexandria database"}, "ground_state": {"method": "r²SCAN", "program": "dft", "energy_above_hull_meV_per_atom": 114, "magnetic_order": "none"}, "notes_on_the_results": {"notes": ["By Löwdin's projections, Cu's d orbitals hold 9.75 electrons, and dxy + dx²−y² − (dxz + dyz)/2 − dz² is −0.01, with z along the axis of Vzz. These counts move charge from anions to cations, so they compare only between sites with like neighbours, and to about 0.03 electron. A positive imbalance makes Vzz more positive, but uneven p orbitals, which aren't counted, often outweigh it.", "At Ca1, Ca2 and P, a coarser mesh of k-points may change the gradient by up to a quarter, or by 0.04 × 10²¹ V/m² where it is small.", "Where the asymmetry is near 1, Vzz's sign and axis say little."]}, "run_times": {"this_property": ["r²SCAN single point with electric field gradients, 2 runs (4 atoms): 16 s (4,500 k-points) and 40 s (10,976 k-points) on 16 vCPUs (AMD EPYC).", "r²SCAN single point (4 atoms, 2,304 k-points): 39 s on 4 vCPUs (AMD EPYC).", "Together these used 18 vCPU-minutes."]}}